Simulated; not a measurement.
{"material": "amorphous SiO₂/largely crystalline HfO₂ with an oxide layer of 50% Ga and 50% Nb", "family": "dipole layers between amorphous silica and largely crystalline hafnia", "design": {"dopant": "Ga", "codopant": "Nb", "share": 50}, "added_cations_1e14_per_cm2": {"Ga": 3.63, "Nb": 3.63}, "method": "Learned potentials made this structure. NEP89 quenched the two films, and PET-MAD relaxed them, and then, with every mass set to 25 u, melted the middle of the stack at 5000 K, held it at 3200 K for 4.5 ps, cooled it to 1400 K in 9 ps and then to 100 K, and relaxed it. r²SCAN at 500 eV (PAW, Γ point, dipole correction) then relaxed it for up to 12 steps, towards 0.12 eV/Å. Atoms tagged 0 stayed where the potentials put them, and those tagged 2 moved as one body. The undoped stacks' and crystalline oxides' values were calculated beforehand in the DFT code, with the same PAW files. A threshold shift is the vacuum step of a blank, which is the same stack with a layer of HfO₂, less this stack's.", "check_against_measurements": "This method missed its check: for six elements, differences between mean shifts were 0.32 V off, where 0.25 was allowed and predicting no change gives 0.44. That supports a large change's direction, and not its size. The other quantities are unchecked. No measured shift was compared for Ga. No measured shift was compared for Nb.", "limits": "There is no silicon channel, gate metal or fixed charge, and the layer was put at the interface by hand. The potentials have no explicit long-range electrostatics. PET-MAD's energies favour large dipoles more than r²SCAN's do, so it probably exaggerates differences between layers. The slab's free faces can set its gap. The melt's height is fixed by an assumed volume for each oxide, which the added thickness mostly repeats.", "note": "This is one small glass. Its step scatters from glass to glass by 0.6 to 1.2 V, depending on the layer, so only the mean of many is a prediction. A state's shares are as the DFT code divides it among the atoms, and another division would give other shares.", "zero_of_the_shifts": "The blank only adds HfO₂ to HfO₂, which should shift nothing, yet its vacuum step lies 0.26 ± 0.05 V from that of the stack with no layer, for an unknown cause. So the zero of these shifts is unsure by about that much, and those from the blank were mostly more negative than the measured ones. This layer's mean shift is negative from the blank and positive from the stack with no layer, so the calculation doesn't show which way it moves a threshold.", "threshold_shift_of_all_cells_V": {"mean": -0.053, "standard_error": 0.07, "cells": 127, "mean_from_the_stack_with_no_layer": 0.209}, "r2SCAN": {"vacuum_step_hafnia_less_silica_eV": -1.978, "slab_gap_eV": 3.348, "highest_filled_state_shares": {"O": 0.96, "Si": 0.03, "Hf": 0.0, "Ga": 0.01, "Nb": 0.0}, "lowest_empty_state_shares": {"O": 0.31, "Si": 0.0, "Hf": 0.04, "Ga": 0.01, "Nb": 0.65}, "threshold_shift_V": 0.072, "largest_force_left_eV_per_angstrom": 0.065, "dopants": {"Ga": {"effective_coordination_number": 4.33, "oxygen_bond_angstrom": 1.877, "share_of_its_oxygens_on_Si": 0.13, "share_of_its_oxygens_on_Hf": 0.73}, "Nb": {"effective_coordination_number": 4.23, "oxygen_bond_angstrom": 1.882, "share_of_its_oxygens_on_Si": 0.29, "share_of_its_oxygens_on_Hf": 0.53}}, "Si_O_Si_bridges": 44, "oxygens_on_one_Si": 8, "O_O_bonds": 0}, "structure_from_the_learned_potentials": {"cell_angstrom": [10.5, 10.5, 29.0], "elements": "O O O O O Si O Si O O O O Si O Si O Si O Si O O O O Si O Si Si Si O Si O O O Si O Si Si O Si Si O O Si O O Si O Si O O O O O O O Si Si O O O O Si O O O O O O Si O O Si O Hf O O O O Hf Hf O O Hf O O Hf O O Hf O Hf O O O O O Hf O Hf O O O O O O O Hf O O O Hf Hf Hf O O Hf O Hf Hf O O O Hf Hf Hf O O O O O O Hf Hf Hf O O Hf O O O O O O Hf O Ga O O O Nb O O O Ga Nb O Ga Ga Nb Nb O O O O O O O O", "tags": "000101110101011001100000000101101110000000101101110011000101111110111101122221211211221121212222121122221221211221121212221111222112111211111212111111111111111111111111", "positions_angstrom": [[1.98, 3.914, 7.78], [7.871, 2.614, 7.898], [5.545, 5.747, 6.402], [5.303, 8.194, 10.277], [4.013, 0.08, 5.822], [2.539, 2.012, 11.244], [4.472, 5.107, 10.641], [1.032, 4.402, 13.106], [9.98, 6.447, 5.02], [10.305, 3.947, 12.096], [4.756, 4.007, 8.17], [6.486, 0.553, 11.494], [0.583, 4.335, 8.51], [7.292, 9.71, 9.403], [3.911, 8.512, 11.064], [0.914, 9.46, 8.76], [7.845, 2.907, 6.283], [1.808, 2.521, 12.609], [2.086, 10.422, 9.341], [8.814, 4.104, 5.762], [8.344, 1.584, 5.448], [6.611, 7.559, 8.079], [1.002, 4.284, 5.366], [5.262, 9.753, 6.438], [1.362, 9.98, 6.246], [8.335, 0.04, 5.97], [10.143, 5.045, 5.861], [9.604, 9.74, 12.926], [5.351, 8.254, 5.815], [9.772, 4.885, 10.885], [0.384, 0.194, 13.086], [2.798, 0.661, 8.074], [5.836, 2.573, 12.977], [7.783, 0.145, 10.614], [3.916, 1.289, 11.734], [9.176, 7.733, 5.659], [5.084, 4.227, 6.6], [10.095, 8.07, 6.955], [2.203, 3.553, 6.192], [0.196, 9.522, 7.311], [6.27, 3.27, 6.032], [4.989, 9.603, 8.025], [5.449, 1.769, 11.612], [9.394, 0.018, 7.225], [8.549, 1.47, 10.122], [4.444, 3.769, 9.746], [2.123, 1.965, 5.887], [3.624, 5.807, 11.85], [8.821, 9.845, 11.541], [5.581, 2.732, 10.31], [6.756, 10.362, 6.309], [8.835, 9.25, 5.041], [3.011, 7.166, 11.2], [4.258, 9.089, 12.524], [10.26, 2.956, 8.682], [2.582, 0.539, 6.474], [6.294, 7.138, 6.532], [3.122, 9.519, 10.124], [7.734, 7.048, 5.851], [2.432, 4.891, 12.447], [8.544, 4.132, 10.119], [9.647, 6.691, 13.026], [9.356, 6.326, 11.462], [0.388, 5.852, 13.625], [1.564, 1.005, 10.43], [10.331, 5.324, 7.463], [2.995, 3.114, 10.138], [0.573, 5.104, 9.913], [8.755, 2.772, 9.224], [6.092, 4.737, 14.981], [3.7, 4.014, 5.784], [6.037, 8.773, 8.981], [3.442, 8.185, 15.256], [1.822, 7.326, 22.452], [5.319, 0.643, 23.98], [0.071, 0.957, 22.153], [5.318, 3.45, 23.918], [2.023, 10.018, 20.07], [8.822, 2.076, 22.447], [6.808, 3.386, 19.788], [9.99, 2.889, 17.931], [1.819, 0.644, 23.975], [3.679, 3.262, 19.747], [8.832, 7.675, 20.308], [5.323, 8.704, 23.926], [5.323, 7.327, 22.456], [10.336, 1.568, 15.608], [0.021, 7.923, 18.361], [3.572, 9.992, 23.551], [1.861, 7.511, 20.302], [0.073, 9.994, 23.549], [7.131, 1.727, 18.533], [3.571, 0.958, 22.16], [8.822, 5.891, 23.977], [5.317, 5.89, 23.979], [7.076, 8.735, 21.975], [0.211, 3.544, 19.762], [0.071, 6.21, 22.158], [9.794, 3.515, 16.009], [5.382, 7.634, 20.412], [1.82, 5.89, 23.973], [3.571, 6.21, 22.157], [1.818, 3.451, 23.912], [7.071, 6.211, 22.164], [0.497, 9.378, 15.783], [3.565, 3.48, 21.962], [0.069, 4.74, 23.542], [0.244, 0.335, 18.548], [0.071, 8.731, 21.971], [10.334, 5.436, 19.145], [0.03, 9.183, 19.907], [3.568, 4.74, 23.544], [5.32, 2.076, 22.451], [8.883, 2.571, 20.218], [3.466, 1.56, 18.339], [7.073, 9.993, 23.556], [5.3, 2.094, 20.414], [1.82, 2.075, 22.444], [7.048, 9.112, 19.964], [1.825, 8.702, 23.921], [8.82, 3.452, 23.916], [0.066, 3.481, 21.959], [7.239, 6.356, 15.459], [5.656, 6.2, 18.955], [1.647, 6.374, 18.604], [5.466, 10.16, 16.858], [7.07, 3.484, 21.965], [7.072, 0.961, 22.166], [8.823, 8.703, 23.929], [8.711, 10.247, 19.863], [5.259, 10.015, 19.395], [7.07, 4.741, 23.548], [8.855, 6.663, 18.324], [3.597, 8.777, 19.838], [5.701, 6.418, 16.947], [8.826, 0.644, 23.977], [4.816, 8.292, 16.692], [2.825, 9.304, 17.636], [5.998, 7.977, 14.988], [8.453, 0.135, 17.121], [2.215, 4.503, 19.006], [3.58, 8.734, 21.97], [5.091, 4.757, 20.206], [8.823, 7.33, 22.457], [7.053, 7.808, 18.491], [1.866, 8.312, 16.219], [5.232, 3.317, 18.257], [5.524, 2.008, 16.025], [8.532, 7.812, 16.391], [9.163, 9.531, 15.903], [8.195, 2.939, 15.008], [0.865, 3.618, 14.592], [7.484, 5.209, 19.1], [4.594, 7.856, 13.767], [6.371, 2.986, 14.725], [4.611, 6.202, 13.058], [9.027, 1.208, 18.595], [2.053, 0.39, 18.383], [5.376, 1.261, 17.852], [1.18, 1.488, 14.28], [8.573, 10.049, 14.187], [1.593, 6.594, 16.688], [8.284, 6.395, 13.821], [10.094, 8.229, 13.15], [1.778, 2.38, 20.31], [2.592, 0.942, 15.109], [3.81, 7.186, 18.462], [8.752, 5.272, 16.607]]}, "structure_after_r2SCAN": {"cell_angstrom": [10.5, 10.5, 29.0], "elements": "O O O O O Si O Si O O O O Si O Si O Si O Si O O O O Si O Si Si Si O Si O O O Si O Si Si O Si Si O O Si O O Si O Si O O O O O O O Si Si O O O O Si O O O O O O Si O O Si O Hf O O O O Hf Hf O O Hf O O Hf O O Hf O Hf O O O O O Hf O Hf O O O O O O O Hf O O O Hf Hf Hf O O Hf O Hf Hf O O O Hf Hf Hf O O O O O O Hf Hf Hf O O Hf O O O O O O Hf O Ga O O O Nb O O O Ga Nb O Ga Ga Nb Nb O O O O O O O O", "tags": "000101110101011001100000000101101110000000101101110011000101111110111101122221211211221121212222121122221221211221121212221111222112111211111212111111111111111111111111", "positions_angstrom": [[1.98, 3.914, 7.78], [7.871, 2.614, 7.898], [5.545, 5.747, 6.402], [5.329, 8.235, 10.296], [4.013, 0.08, 5.822], [2.574, 2.033, 11.23], [4.515, 5.138, 10.653], [1.102, 4.378, 13.093], [9.98, 6.447, 5.02], [10.335, 3.932, 12.119], [4.756, 4.007, 8.17], [6.464, 0.528, 11.429], [0.583, 4.335, 8.51], [7.332, 9.692, 9.376], [3.947, 8.541, 11.104], [0.914, 9.46, 8.76], [7.845, 2.907, 6.283], [1.835, 2.55, 12.596], [2.095, 10.418, 9.346], [8.814, 4.104, 5.762], [8.344, 1.584, 5.448], [6.611, 7.559, 8.079], [1.002, 4.284, 5.366], [5.262, 9.753, 6.438], [1.362, 9.98, 6.246], [8.335, 0.04, 5.97], [10.143, 5.045, 5.861], [9.629, 9.725, 12.941], [5.351, 8.254, 5.815], [9.781, 4.853, 10.904], [0.363, 0.24, 13.09], [2.798, 0.661, 8.074], [5.952, 2.489, 13.033], [7.793, 0.127, 10.6], [3.948, 1.329, 11.754], [9.176, 7.733, 5.659], [5.084, 4.227, 6.6], [10.095, 8.07, 6.955], [2.203, 3.553, 6.192], [0.196, 9.522, 7.311], [6.27, 3.27, 6.032], [4.989, 9.603, 8.025], [5.489, 1.779, 11.631], [9.394, 0.018, 7.225], [8.571, 1.444, 10.113], [4.485, 3.798, 9.758], [2.123, 1.965, 5.887], [3.687, 5.827, 11.881], [8.789, 9.845, 11.59], [5.627, 2.785, 10.361], [6.756, 10.362, 6.309], [8.835, 9.25, 5.041], [3.061, 7.186, 11.247], [4.314, 9.094, 12.572], [10.26, 2.956, 8.682], [2.582, 0.539, 6.474], [6.294, 7.138, 6.532], [3.123, 9.531, 10.166], [7.734, 7.048, 5.851], [2.513, 4.882, 12.462], [8.55, 4.095, 10.152], [9.738, 6.692, 13.02], [9.355, 6.286, 11.491], [0.484, 5.85, 13.598], [1.593, 1.025, 10.424], [10.331, 5.324, 7.463], [3.037, 3.137, 10.138], [0.574, 5.083, 9.925], [8.759, 2.757, 9.224], [6.235, 4.672, 15.0], [3.7, 4.014, 5.784], [6.05, 8.78, 8.976], [3.588, 8.196, 15.356], [1.999, 7.281, 22.574], [5.496, 0.598, 24.102], [0.248, 0.911, 22.275], [5.495, 3.405, 24.04], [2.199, 9.967, 20.228], [8.999, 2.031, 22.569], [6.994, 3.352, 19.905], [10.147, 2.865, 18.028], [1.996, 0.598, 24.097], [3.857, 3.234, 19.863], [9.004, 7.636, 20.435], [5.5, 8.658, 24.048], [5.499, 7.282, 22.578], [10.537, 1.562, 15.706], [0.18, 7.887, 18.481], [3.749, 9.947, 23.673], [2.05, 7.454, 20.418], [0.25, 9.949, 23.671], [7.317, 1.693, 18.626], [3.748, 0.912, 22.282], [8.999, 5.846, 24.099], [5.494, 5.844, 24.101], [7.252, 8.69, 22.096], [0.391, 3.5, 19.857], [0.248, 6.164, 22.28], [9.941, 3.461, 16.073], [5.552, 7.577, 20.534], [1.997, 5.845, 24.095], [3.748, 6.165, 22.279], [1.995, 3.405, 24.034], [7.248, 6.166, 22.286], [0.614, 9.301, 15.831], [3.742, 3.435, 22.084], [0.246, 4.694, 23.664], [0.422, 0.327, 18.731], [0.248, 8.685, 22.093], [10.51, 5.389, 19.237], [0.185, 9.136, 20.03], [3.744, 4.695, 23.666], [5.497, 2.03, 22.572], [9.061, 2.527, 20.337], [3.644, 1.539, 18.45], [7.25, 9.948, 23.678], [5.48, 2.064, 20.536], [1.997, 2.03, 22.566], [7.216, 9.055, 20.088], [2.001, 8.656, 24.043], [8.997, 3.406, 24.038], [0.243, 3.436, 22.081], [7.369, 6.29, 15.524], [5.824, 6.162, 19.054], [1.817, 6.344, 18.713], [5.663, 10.102, 17.017], [7.246, 3.439, 22.086], [7.248, 0.916, 22.288], [9.0, 8.657, 24.051], [8.87, 10.202, 19.97], [5.433, 9.981, 19.559], [7.246, 4.696, 23.67], [9.013, 6.604, 18.409], [3.776, 8.746, 19.96], [5.888, 6.376, 17.044], [9.003, 0.599, 24.099], [4.986, 8.249, 16.77], [2.958, 9.296, 17.769], [6.114, 7.916, 15.054], [8.688, 0.086, 17.209], [2.39, 4.477, 19.142], [3.757, 8.688, 22.092], [5.28, 4.716, 20.314], [8.999, 7.284, 22.579], [7.227, 7.753, 18.62], [2.026, 8.322, 16.339], [5.418, 3.285, 18.372], [5.709, 1.969, 16.138], [8.641, 7.759, 16.505], [9.29, 9.449, 15.964], [8.333, 2.882, 15.069], [0.934, 3.617, 14.601], [7.657, 5.163, 19.206], [4.689, 7.868, 13.821], [6.512, 2.916, 14.773], [4.671, 6.217, 13.097], [9.208, 1.168, 18.693], [2.227, 0.38, 18.576], [5.554, 1.24, 17.961], [1.262, 1.479, 14.259], [8.65, 9.96, 14.26], [1.779, 6.59, 16.806], [8.419, 6.439, 13.905], [10.197, 8.232, 13.083], [1.96, 2.332, 20.419], [2.708, 0.87, 14.963], [4.005, 7.182, 18.55], [8.88, 5.222, 16.688]]}, "run_times": ["melt and quench of 2 cells with the learned potential PET-MAD, 64 runs (168 atoms): 3,096 to 5,842 s each on 4 vCPUs (AMD EPYC, Intel Xeon).", "r²SCAN relaxation, 127 runs (168 atoms): 116 to 860 s each on 16 vCPUs (AMD EPYC, Intel Xeon).", "HSE06 single point, 4 runs (168 atoms): 423 to 811 s each on 16 vCPUs (AMD EPYC, Intel Xeon)."]}